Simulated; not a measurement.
{"formula": "YAgSnS3", "space_group": "Pnma", "property": "electric field gradients and quadrupole couplings", "method": {"name": "r²SCAN", "program": "dft", "known_error": "In our tests on 74 crystals, 83 quadrupole couplings of various elements lay typically 10% from the measured ones, and within 25% four times in five, though small ones can be far off."}, "notes": ["The gradients are for atoms at rest. Vzz is the tensor's principal value of largest size. A coupling is the size of eQVzz/h, for the isotope's tabulated quadrupole moment Q (Stone, IAEA, INDC(NDS)-0833, 2021). A site's number counts its element's sites in the structure's order.", "Spin–orbit coupling is left out, which can move the gradients at and beside Sn. In our tests it moved some heavy elements' by next to nothing, and Bi's in Bi₂Se₃ by over half.", "The remaining notes are on the crystal's structure and ground state.", "r²SCAN puts Cu's and Ag's filled d levels too high, so such a compound's gap is typically 0.6 to 1.1 eV too narrow, and can close."], "structure": {"cell": {"a": 12.974, "b": 4.033, "c": 11.08}, "sites": [["Ag", "4c", 0.0289, 0.25, 0.0852], ["Y", "4c", 0.4917, 0.25, 0.8426], ["Sn", "4c", 0.2595, 0.25, 0.462], ["S", "4c", 0.1061, 0.25, 0.8686], ["S", "4c", 0.1387, 0.25, 0.2737], ["S", "4c", 0.3883, 0.25, 0.0577]], "relaxed_in": "r²SCAN", "starting_structure": "a calculated one from the Open Quantum Materials Database"}, "values": {"sites": {"Ag": {"Vzz_1e21_V_per_m2": -4.42, "asymmetry": 0.32}, "Y": {"Vzz_1e21_V_per_m2": 1.87, "asymmetry": 0.33}, "Sn": {"Vzz_1e21_V_per_m2": -8.92, "asymmetry": 0.03}, "S1": {"Vzz_1e21_V_per_m2": -3.13, "asymmetry": 0.7, "Vzz_axis": "towards a neighbouring Y", "isotope": "33S", "quadrupole_coupling_size_MHz": 5.26, "highest_NQR_line_MHz": 2.84}, "S2": {"Vzz_1e21_V_per_m2": 11.0, "asymmetry": 0.09, "Vzz_axis": "along its bonds to Ag and Sn", "isotope": "33S", "quadrupole_coupling_size_MHz": 18.5, "highest_NQR_line_MHz": 9.27}, "S3": {"Vzz_1e21_V_per_m2": -3.85, "asymmetry": 0.21, "Vzz_axis": "towards a neighbouring Y", "isotope": "33S", "quadrupole_coupling_size_MHz": 6.45, "highest_NQR_line_MHz": 3.25}}}, "ground_state": {"method": "r²SCAN", "program": "dft", "energy_above_hull_meV_per_atom": 60, "magnetic_order": "none"}, "notes_on_the_results": {"notes": ["By Löwdin's projections, S1's p orbital along the axis of Vzz holds 1.62 electrons, and the two across it 1.60 each on average; S2's p orbital along the axis of Vzz holds 1.44 electrons, and the two across it 1.69 each on average; S3's p orbital along the axis of Vzz holds 1.66 electrons, and the two across it 1.57 each on average. These counts move charge from anions to cations, so they compare only between sites with like neighbours, and to about 0.03 electron. In our tests such counts followed large changes of a gradient, but not always those of about 10%."]}, "run_times": {"this_property": ["r²SCAN single point with electric field gradients (24 atoms, 84 k-points): 8 s on 16 vCPUs (AMD EPYC).", "r²SCAN single point (24 atoms, 84 k-points): 31 s on 16 vCPUs (Intel Xeon).", "Together these used 10 vCPU-minutes."]}}